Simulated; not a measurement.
{"formula": "Ru4Ga3Al", "space_group": "Pmmm", "property": "orbital make-up of the electronic states", "method": {"name": "r²SCAN, with Löwdin's projections of the states", "program": "our DFT code", "known_error": "In our tests on 61 crystals, our DFT code and VASP agreed within 0.05 eV on a centre and 1 point on a share nine times in ten, but another choice of orbitals often changes a share by 10 to 60% of itself, and typically moves a centre by 0.1 eV, or by 0.3 for an early metal's d and 0.7 for a metal's p."}, "notes": ["Our DFT code projects the states on free atoms' orbitals, made orthogonal by Löwdin's method, and our own script averages over energy, so counts and shares are approximate.", "A shell's centre is the mean energy of the middle 80% of its filled states, over all its element's atoms, and its marks are the means around their 10% and 90% points. Its count includes its share of the bonds, so a formally empty shell has one too.", "Energies are from the Fermi level, and states are counted down to −12 eV, or −17 for Ga 4s, Ga 4p and Al 3p. A shell may have gaps between its marks, so its centre is a mean and needn't be a level. Weight in a distant band can pull a mark far out, and the centre too.", "Densities of states are of both spins, and are converged to about 5%, except beside narrow peaks and in dips. Those at the Fermi level are averaged over about 0.1 eV, so beside a steep edge they take in its tail.", "The rest of the states lies in shells that aren't named, such as most elements' outer s, or in no orbital, as between the atoms. Most metals' empty p shells aren't projected on, so their neighbours' counts and shares take in part of that weight."], "values": {"filled_shells": {"Ru 4d": {"electrons_per_atom": 7.5, "centre_eV": -2.1, "lower_mark_eV": -5.0, "upper_mark_eV": -0.4}, "Ga 4s": {"electrons_per_atom": 0.9, "centre_eV": -7.5, "lower_mark_eV": -9.5, "upper_mark_eV": -4.9}, "Ga 4p": {"electrons_per_atom": 2.0, "centre_eV": -3.95, "lower_mark_eV": -7.8, "upper_mark_eV": -1.2}, "Al 3p": {"electrons_per_atom": 1.9, "centre_eV": -3.88, "lower_mark_eV": -7.8, "upper_mark_eV": -1.1}}, "states_at_the_fermi_level_per_eV_per_atom": 0.83, "mean_states_per_eV_per_atom_in_ranges_from_the_fermi_level": {"−1.5 to 0 eV": 1.15, "−0.3 to 0 eV": 0.9, "0 to 0.3 eV": 0.68, "0 to 1.5 eV": 0.29}, "shares_at_the_fermi_level_percent": {"Ru 4d": 89, "Ga 4p": 6, "Al 3p": 2, "the rest": 3}, "states_at_the_fermi_level_per_eV_per_atom_of_its_element": {"Ru 4d": 1.48, "Ga 4s": 0.008, "Ga 4p": 0.13, "Al 3p": 0.14}}, "structure": {"cell": {"a": 2.995, "b": 4.232, "c": 8.468}, "sites": [["Ru", "1a", 0, 0, 0], ["Ru", "1c", 0, 0, 0.5], ["Ru", "2r", 0, 0.5, 0.2495], ["Ga", "1f", 0.5, 0.5, 0], ["Ga", "2s", 0.5, 0, 0.2525], ["Al", "1h", 0.5, 0.5, 0.5]], "relaxed_in": "r²SCAN", "starting_structure": "a calculated one from the Alexandria database"}, "ground_state": {"method": "r²SCAN", "program": "our DFT code", "energy_above_hull_meV_per_atom": 2, "magnetic_order": "none"}, "notes_on_the_results": {"notes": ["Within 1.5 eV of the Fermi level the density of states, per eV and atom and averaged over about 0.1 eV, is highest (1.37) at −0.65 eV. It stays above half of that from −2.18 to +0.18 eV, which reaches beyond those 1.5 eV. Within 1.5 eV of the Fermi level it is lowest (0.14) at +1.40 eV."]}, "run_times": {"this_property": ["Our DFT code, r²SCAN single point with density of states (8 atoms, 540 k-points, 2,816-point k-mesh for the density of states): 22 s on 16 vCPUs (AMD EPYC)."]}}